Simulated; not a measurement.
{"formula": "BaSrZr2O6", "space_group": "P4/mmm", "property": "band gap", "method": {"name": "HSE06, without phonons or spin–orbit coupling, but for the values that name the coupling", "program": "dft"}, "values": {"band_gap_eV": 4.77, "gap_type": "indirect", "valence_top_at": "M", "conduction_bottom_at": "Γ", "least_direct_gap_eV": 5.12, "least_direct_gap_at": "Γ", "band_gap_with_spin_orbit_eV": 4.74}, "structure": {"cell": {"a": 4.176, "c": 8.352}, "sites": [["Ba", "1a", 0, 0, 0], ["Sr", "1b", 0, 0, 0.5], ["Zr", "2h", 0.5, 0.5, 0.2534], ["O", "1c", 0.5, 0.5, 0], ["O", "1d", 0.5, 0.5, 0.5], ["O", "4i", 0, 0.5, 0.2567]], "relaxed_in": "r²SCAN", "starting_structure": "a calculated one from the Materials Project"}, "ground_state": {"method": "r²SCAN", "program": "dft", "energy_above_hull_meV_per_atom": 25, "band_gap_eV": 3.81, "magnetic_order": "none"}, "notes_on_the_results": {"notes": ["The gap with spin–orbit coupling is HSE06's, less the 0.03 eV that the coupling takes from the gap in r²SCAN on this structure."], "on_the_method": {"known_error": "In our tests on crystals other than halides to which it gave 4 to 6 eV, HSE06 missed 14 measured band gaps by 0.4 eV on average, nearly always too narrow, and 28 edges of absorption by as much, either way."}}, "run_times": {"this_property": ["HSE06 single point with band energies (10 atoms, 75 k-points, bands at 5 k-points): 15 s on 16 vCPUs (AMD EPYC).", "r²SCAN+SOC single point with band energies (10 atoms, 64 k-points, with a search for the band edges over many further k-points): 10 s on 16 vCPUs (AMD EPYC).", "Together these used 6.7 vCPU-minutes.", "Of these, the runs added for a study of the band edges with spin–orbit coupling (methods run: r²SCAN+SOC) used 2.7 vCPU-minutes.", "A calculation may also rest on runs that weren't added for it."]}}